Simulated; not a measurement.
{"formula": "InPS4", "space_group": "I-4", "property": "relaxed structure and ground state", "method": {"name": "SCAN", "program": "VASP 6.6.1", "in_general": "The crystal is relaxed with density functional theory in VASP, a plane-wave PAW code, using SCAN, a meta-GGA functional, with spin. DFT starts from a learned potential's guess (PET-MAD or PET-OMat) where that lies near the starting structure, and from the starting structure too where the guess goes far. A few collinear magnetic orders are tried wherever a moment survives, and the relaxation keeps the starting symmetry unless such an order lowers it. All this is at 0 K, for perfectly ordered crystals, without zero-point energy, spin–orbit coupling, a Hubbard U or long-range dispersion forces. VASP gives the energies, forces and stresses, and our own optimiser moves the atoms and the cell, with the stress corrected for the finite cutoff."}, "values": {"volume_Å3_per_atom": 24.67, "density_g_per_cm3": 3.07, "formation_energy_eV_per_atom": -0.491, "band_gap_eV": 2.84, "least_direct_gap_eV": 2.91, "magnetic_order": "none"}, "structure": {"cell": {"a": 5.733, "c": 9.007}, "sites": [["In", "2a", 0, 0, 0], ["P", "2c", 0, 0.5, 0.25], ["S", "8g", 0.1949, 0.2678, 0.3692]], "relaxed_in": "SCAN", "starting_structure": "a measured one from the Crystallography Open Database", "before_relaxation": {"space_group": "I-4", "cell": {"a": 5.623, "c": 9.058}, "sites": [["In", "2a", 0, 0, 0], ["P", "2c", 0, 0.5, 0.25], ["S", "8g", 0.1943, 0.2611, 0.3698]]}}, "measured": ["Measured at an unlisted temperature: a = 5.623 Å and c = 9.058 Å (Diehl and Carpentier, Acta Crystallographica B 34, 1097, 1978; COD 2106498). The relaxed volume is 3.4% larger. In the measured cell, the relaxed fractional coordinates put every atom within 0.04 Å of its measured place."], "notes_on_the_results": {"notes": ["Relaxed InPS₄: space group I-4, 6 atoms in the primitive cell, 24.67 Å³ per atom, 3.07 g/cm³", "Neighbours: In has 4 S at 2.49 Å [InS₄ tetrahedron, angles 103 to 124°]. P has 4 S at 2.04 Å. S has 1 P at 2.04 Å and 1 In at 2.49 Å (P–S–In 107°).", "Formation energy: −0.491 eV per atom, from tetragonal In (space group I4/mmm), black P (space group Cmce; measured enthalpies usually start from red P or else from white P, which lies higher) and orthorhombic S₈ (space group Fddd).", "Magnetism: no moments survive from a start with parallel spins.", "Band gap (SCAN): 2.84 eV, indirect, from the zone-boundary point k = (0.5, 0.5, 0) to Γ. The least direct gap is 2.91 eV, at the zone-boundary point k = (0.5, 0.5, 0). Here k is in the reciprocal axes of the conventional cell."]}, "run_times": {"this_calculation": ["VASP, SCAN single point, 2 runs (6 atoms): 65 s (32 k-points, spin-polarised, light settings) and 1.9 min (128 k-points) on 4 vCPUs (AMD EPYC).", "The learned potential PET-OMat, finite-difference Hessian to precondition DFT's relaxation (6 atoms): 12 s on 4 vCPUs (Intel Xeon).", "VASP, SCAN relaxation (6 atoms, 32 k-points, 3 steps): 3.1 min on 4 vCPUs (AMD EPYC).", "VASP, SCAN single point with band energies (6 atoms, 4×4×4 k-mesh, bands at 93 k-points): 4.6 min on 4 vCPUs (AMD EPYC).", "Together these used 44 vCPU-minutes."]}}